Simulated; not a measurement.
{"formula": "NaFe3(SO4)2(OH)6", "space_group": "C2", "property": "magnetic ordering temperature, exchange couplings and magnons", "method": {"name": "r²SCAN+U (U = 2.5 eV on Fe) fit to collinear orders' energies, with a classical Monte Carlo", "program": "The DFT code and UppASD 6.0.2", "known_error": "On oxides and fluorides with a U it was mostly too low, and came within a quarter of the measured ordering temperature for 7 of 9 in our first test but only 1 of 11 in a second, where it gave 0.1 to 2 times the measured one, and it was far too high for a ferromagnetic iodide."}, "notes": ["These values belong to the calculated collinear order, which may well not be the real one, and another order would have others.", "The couplings are from the energies of collinear orders, with the relaxed crystal held. 23 runs were made, in cells of up to 104 atoms. The k-meshes have 12 to 24 points.", "The model leaves out anisotropy, which can hold a collinear order against a small gain.", "The Curie–Weiss temperature is much rougher than an ordering temperature, and can have the wrong sign where couplings compete.", "A coupling's neighbours are the number of such pairs that an atom of its first site has, on average.", "With the same couplings, quantum spins S would have mean-field and Curie–Weiss temperatures (S + 1)/S times as large as these classical ones.", "With a U the couplings and magnons may still be too strong. Classical spins order too low, which can hide that in the temperature.", "An element's sites are numbered as they come in the structure.", "The remaining notes are on the crystal's structure and ground state.", "In our tests on oxides, the gap in r²SCAN with a U missed measured ones by 0.5 eV on average, and was about as often too wide as too narrow.", "r²SCAN+U can choose the wrong magnetic order, or give one to a crystal that really has none."], "caution": "Some of these results are doubtful; see the notes after them.", "values": {"neel_temperature_K": null, "mean_field_temperature_K": null, "curie_weiss_temperature_K": -443, "model_keeps_the_order": false, "magnon_bandwidth_meV": null, "mean_spins_with_what_they_induce_μB": {"Fe2": 5.0, "Fe1": 5.0}, "chief_couplings": [{"pair": "Fe2–Fe1", "distance_Å": 3.66, "neighbours": 1, "spins": "opposed", "J_meV": -29.1}, {"pair": "Fe2–Fe1", "distance_Å": 3.68, "neighbours": 1, "spins": "parallel", "J_meV": -26.2}, {"pair": "Fe2–Fe1", "distance_Å": 6.36, "neighbours": 1, "spins": "parallel", "J_meV": -0.6}, {"pair": "Fe2–Fe1", "distance_Å": 6.36, "neighbours": 1, "spins": "opposed", "J_meV": -0.5}, {"pair": "Fe2–Fe2", "distance_Å": 3.67, "neighbours": 2, "spins": "opposed", "J_meV": -29.1}, {"pair": "Fe2–Fe2", "distance_Å": 6.94, "neighbours": 2, "spins": "opposed", "J_meV": -0.45}]}, "measured": ["The measured magnetic order is antiferromagnetic, k = (0, 0, 3/2), at low temperature (quoted by Wills, arXiv:cond-mat/0110624, 2001).", "The measured Néel temperature is 62 K, the upper of two transitions (quoted by Wills, arXiv:cond-mat/0110624, 2001).", "A real order can be non-collinear, or repeat over a longer distance than any of the few arrangements that are calculated.", "Measured on NaFe3(SO4)2(OH)6 (jarosite, R-3m): Curie-Weiss temperature -825 K (DC magnetic susceptibility)."], "structure": {"cell": {"a": 11.782, "b": 7.344, "c": 6.936, "beta": 121.2}, "sites": [["Na", "2a", 0, 0, 0], ["Fe", "2b", 0, 0.9816, 0.5], ["Fe", "4c", 0.249, 0.7327, 0.9998], ["H", "4c", 0.012, 0.6884, 0.6936], ["H", "4c", 0.0125, 0.2785, 0.692], ["H", "4c", 0.193, 0.4828, 0.7183], ["S", "4c", 0.1869, 0.4824, 0.3141], ["O", "4c", 0.069, 0.1708, 0.7434], ["O", "4c", 0.07, 0.7948, 0.7421], ["O", "4c", 0.098, 0.4832, 0.4037], ["O", "4c", 0.1613, 0.317, 0.1744], ["O", "4c", 0.1615, 0.6475, 0.1742], ["O", "4c", 0.1734, 0.9822, 0.4955], ["O", "4c", 0.2426, 0.483, 0.8827]], "relaxed_in": "r²SCAN+U (U = 2.5 eV on Fe)", "starting_structure": "a measured one from the Crystallography Open Database"}, "ground_state": {"method": "r²SCAN+U", "program": "dft", "energy_above_hull_meV_per_atom": 0, "magnetic_order": "antiferromagnetic"}, "notes_on_the_results": {"notes": ["They are fitted to E = −Σ J e·e over pairs of unit vectors, so a positive J favours parallel spins. There are 16 couplings, out to 6.9 Å, which take in those of longer bonds. Of the couplings, 10 are too small to tell from none, and taken as none. The fit misses the energies by 0.41 meV per spin, where those energies span 79 meV per spin.", "All of one atom's couplings add up to: Fe2 +61.9, Fe1 +5.69 meV. In such a sum each counts as positive where it favours this order. In the model, parallel spins lie 79 meV per spin above this order, with the structure held.", "Cooled in UppASD, the model ends in a spiral or canted state, 7.3 meV per spin below this order. That gain is 25.3% of the cooled state's energy. In that state the Fe2–Fe2 pairs at 3.67 Å that are opposed in this order have a mean cosine of −0.53, and the Fe2–Fe1 pairs at 3.68 Å that are parallel in this order have a mean cosine of −0.40.", "In a classical Monte Carlo (UppASD) the cooled state orders at 21 K, against 229 K in mean field. Since that state isn't the collinear order that was calculated, neither of its temperatures is given as a value. In one direction its order has next to no stiffness, since its layers or chains are hardly coupled or since couplings cancel, and a lone layer or chain of such spins never quite orders. So the Monte Carlo's figure is only an estimate: the temperature at which the order spreads across the finite sample that was simulated, or across one of its layers. Whether and where the real crystal orders would depend on its anisotropy and on quantum fluctuations, which are left out.", "The remaining notes are on the crystal's structure and ground state.", "The crystal's relaxation began in space group R-3m with 26 atoms in the primitive cell, and didn't keep that symmetry.", "In rougher runs, whose k-points may differ, another magnetic order lies only 0.6 meV per Fe above the one that is given, and has a gap in r²SCAN+U that is about 0.3 eV narrower.", "A non-collinear magnetic order, of which none was calculated, is likely to be lower."]}, "run_times": {"this_property": ["r²SCAN+U single point, 23 runs (spin-polarised): from 20 s (52 atoms, 24 k-points) to 51 s (104 atoms, 12 k-points) on 16 vCPUs (AMD EPYC), summing to 14 min.", "UppASD, classical Heisenberg Monte Carlo temperature scan with the model's ground state (6 spins and 24 couplings per cell, supercells of some thousands of spins): 25 s on 16 vCPUs (AMD EPYC).", "Together these used 3.8 vCPU-hours."]}}